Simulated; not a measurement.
{"formula": "Sr2ZnInO5", "space_group": "Cmc2_1", "property": "electric field gradients and quadrupole couplings", "method": {"name": "r²SCAN", "program": "dft", "known_error": "In our tests on 74 crystals, none a known magnet or with a U, 83 quadrupole couplings lay typically 10% from the measured ones, but small ones can be far off, and in four salts with nearly degenerate d orbitals Fe's Mössbauer splittings were mostly 1.6 to 3 times too large."}, "notes": ["The gradients are for atoms at rest. Vzz is the tensor's principal value of largest size. A coupling is the size of eQVzz/h, for the isotope's tabulated quadrupole moment Q (Stone, IAEA, INDC(NDS)-0833, 2021). A site's number counts its element's sites in the structure's order.", "Spin–orbit coupling is left out, which can move the gradients at and beside In. In our tests it moved some heavy elements' by next to nothing, and Bi's in Bi₂Se₃ by over half.", "The gradients are those of the magnetic state, whose order, uneven filling of the orbitals or slight distortion can give a site a gradient or an asymmetry that the structure's symmetry forbids. Where it makes a site's atoms differ, the largest is given. An NQR line leaves out the hyperfine field of that order, which would split it.", "The remaining notes are on the crystal's structure and ground state.", "Where the moments lie on non-metals, the gap in r²SCAN can be far narrower than a hybrid functional's.", "r²SCAN can choose the wrong magnetic order, or give one to a crystal that really has none."], "caution": "Some of these results are doubtful; see the notes after them.", "structure": {"cell": {"a": 3.423, "b": 13.757, "c": 10.379}, "sites": [["Sr", "4a", 0, 0.1191, 0], ["Sr", "4a", 0, 0.1303, 0.3854], ["Zn", "4a", 0, 0.4903, 0.2047], ["In", "4a", 0, 0.2006, 0.6751], ["O", "4a", 0, 0.0445, 0.6332], ["O", "4a", 0, 0.295, 0.0377], ["O", "4a", 0, 0.3202, 0.3162], ["O", "4a", 0, 0.3569, 0.6946], ["O", "4a", 0, 0.4873, 0.3944]], "relaxed_in": "r²SCAN", "starting_structure": "a calculated one from the Alexandria database"}, "values": {"sites": {"Sr1": {"Vzz_1e21_V_per_m2": -7.81, "asymmetry": 0.26, "isotope": "87Sr", "quadrupole_coupling_size_MHz": 57.6, "highest_NQR_line_MHz": 9.55}, "Sr2": {"Vzz_1e21_V_per_m2": 2.53, "asymmetry": 0.34, "isotope": "87Sr", "quadrupole_coupling_size_MHz": 18.6, "highest_NQR_line_MHz": 3.08}, "Zn": {"Vzz_1e21_V_per_m2": 7.05, "asymmetry": 0.93, "isotope": "67Zn", "quadrupole_coupling_size_MHz": 20.8, "highest_NQR_line_MHz": 5.57}, "In": {"Vzz_1e21_V_per_m2": 6.96, "asymmetry": 0.44, "Vzz_axis": "at 86° to its shortest bond (to O)", "isotope": "115In", "quadrupole_coupling_size_MHz": 130, "highest_NQR_line_MHz": 21.3}, "O1": {"Vzz_1e21_V_per_m2": -3.7, "asymmetry": 0.78, "isotope": "17O", "quadrupole_coupling_size_MHz": 2.29, "highest_NQR_line_MHz": 0.628}, "O2": {"Vzz_1e21_V_per_m2": -5.82, "asymmetry": 0.72, "isotope": "17O", "quadrupole_coupling_size_MHz": 3.6, "highest_NQR_line_MHz": 0.997}, "O3": {"Vzz_1e21_V_per_m2": 7.26, "asymmetry": 0.79, "isotope": "17O", "quadrupole_coupling_size_MHz": 4.49, "highest_NQR_line_MHz": 1.23}, "O4": {"Vzz_1e21_V_per_m2": 8.1, "asymmetry": 0.2, "isotope": "17O", "quadrupole_coupling_size_MHz": 5.02, "highest_NQR_line_MHz": 1.49}, "O5": {"Vzz_1e21_V_per_m2": 14.8, "asymmetry": 0.34, "isotope": "17O", "quadrupole_coupling_size_MHz": 9.15, "highest_NQR_line_MHz": 2.68}}}, "ground_state": {"method": "r²SCAN", "program": "dft", "energy_above_hull_meV_per_atom": 97, "magnetic_order": "ferromagnetic", "kind_of_order_is_decided_in_this_method": false}, "notes_on_the_results": {"notes": ["By Löwdin's projections, In's p orbital along the axis of Vzz holds 0.41 electrons, and the two across it 0.42 each on average. These counts move charge from anions to cations, so they compare only between sites with like neighbours, and to about 0.03 electron. In our tests an imbalance of under 0.2 electron followed the gradient poorly.", "Where the asymmetry is near 1, Vzz's sign and axis say little.", "The remaining notes are on the crystal's structure and ground state.", "The magnetic order is undecided, since the lowest states are too close to rank with confidence.", "The gap depends on the order: in r²SCAN and on the same k-points, another state, with opposed spins and no net moment, has a gap that is 0.16 eV wider."]}, "run_times": {"this_property": ["r²SCAN single point with electric field gradients (18 atoms, 180 k-points, spin-polarised): 45 s on 16 vCPUs (AMD EPYC).", "r²SCAN single point (18 atoms, 180 k-points, spin-polarised): 60 s on 16 vCPUs (AMD EPYC).", "Together these used 28 vCPU-minutes."]}}